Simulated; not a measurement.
{"formula": "ScZr4N", "space_group": "C2/c", "property": "plasma frequency and Fermi velocity", "method": {"name": "r²SCAN", "program": "The DFT code and BoltzTraP2 26.3.1", "known_error": "In our tests on 28 metals, its plasma frequencies missed the measured ones by 13% in the median and were mostly too high, most of all in the magnets Fe and FeSn, at 1.7 and 2.6 times the measured."}, "notes": ["BoltzTraP2 interpolated the bands from 5441 irreducible k-points. The sums over the Fermi surface are at 300 K, without spin–orbit coupling. The plasma frequency is Drude's, unscreened. All electrons are taken to have one mean free path λ, which isn't calculated. Correlations that make electrons heavier are left out."], "structure": {"cell": {"a": 14.46, "b": 5.606, "c": 6.203, "beta": 103.92}, "sites": [["Sc", "4e", 0, 0.082, 0.25], ["Zr", "8f", 0.1046, 0.4271, 0.9482], ["Zr", "8f", 0.204, 0.0686, 0.6689], ["N", "4c", 0.25, 0.25, 0]], "relaxed_in": "r²SCAN", "starting_structure": "a calculated one from the Alexandria database"}, "values": {"plasma_frequency_eV": 2.0, "rms_fermi_velocity_1e5_m_per_s": 1.74, "resistivity_times_mean_free_path_1e-16_ohm_m2": 23.7, "lowest_plasma_frequency_eV": 1.67, "highest_plasma_frequency_eV": 2.33, "resistivity_times_mean_free_path_along_best_axis_1e-16_ohm_m2": 18.5, "resistivity_times_mean_free_path_along_worst_axis_1e-16_ohm_m2": 32.9}, "ground_state": {"method": "r²SCAN", "program": "dft", "energy_above_hull_meV_per_atom": 64, "magnetic_order": "none"}, "notes_on_the_results": {"notes": ["The plasma frequency is 2.33 eV at 38° from c, 1.92 along b and 1.67 at 38° from the normal to the bc plane, with a root mean square of 2.00.", "The resistivity times λ is 18.5 × 10⁻¹⁶ Ω m² at 34° from c, 23.8 along b and 32.9 at 34° from the normal to the bc plane, with a harmonic mean of 23.7."]}, "run_times": {"this_property": ["r²SCAN single point with band energies, 13 runs (12 atoms, 216 k-points): from 10 s (bands at 104 k-points) to 51 s (bands at 1,360 k-points) on 16 vCPUs (AMD EPYC), summing to 6.7 min.", "BoltzTraP2, band interpolation and Boltzmann transport, 4 runs (12 atoms): from 5 s (9 bands, 104 irreducible k-points) to 15 s (10 bands, 1,814 irreducible k-points) on 4 vCPUs (AMD EPYC), summing to 30 s.", "BoltzTraP2, band interpolation and Boltzmann transport (12 atoms, 10 bands, 5,441 irreducible k-points): 73 s on 32 vCPUs (Intel Xeon).", "Together these used 2.5 vCPU-hours."]}}